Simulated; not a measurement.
{"formula": "NbTe2", "space_group": "C2/m", "property": "electron–phonon coupling and superconductivity", "method": {"name": "Harmonic phonons and their coupling to the electrons by linear response in PBEsol, with spin–orbit coupling, and then the isotropic Eliashberg equations, with an assumed μ* of 0.13, the conventional value (arXiv:cond-mat/9604124), which we take at the phonons' root mean square energy", "program": "dft", "known_error": "In our tests on 11 heavy superconductors it gave 0.4 to 3.4 times the measured transition temperatures, and typically 0.8 times."}, "notes": ["The mesh of phonons stands for a supercell 12 Å wide. The electrons' smearing of 0.4 eV, with which the phonons were calculated, can hide a weak charge-density wave. For the sums over the Fermi surface, the phonons and their coupling were interpolated onto a much denser mesh.", "The anisotropic transition temperature is from equations that let the gap vary over the Fermi surface, and follow the density of states away from the Fermi level.", "A transition temperature of zero means that none was found down to 0.1 K.", "It's in PBEsol since we don't run r²SCAN's linear response with spin–orbit coupling."], "caution": "Some of these results are doubtful; see the notes after them.", "values": {"electron_phonon_coupling_lambda": 0.35, "lambda_by_the_element_that_moves": {"Nb": 0.11, "Te": 0.24}, "three_lowest_branches_share_of_lambda_percent": 38, "most_strongly_coupled_share_of_the_zone_that_gives_half_of_lambda_percent": 31, "superconducting_temperature_K": 0.0, "superconducting_temperature_at_other_mu_star_K": {"0.10": 0.18, "0.16": 0}, "superconducting_temperature_anisotropic_K": 0.17, "sommerfeld_coefficient_with_phonon_enhancement_mJ_per_K2_per_mol_of_formula_units": 3.4, "states_of_both_spins_at_fermi_level_per_eV_per_atom": 0.36, "plasma_energy_eV": 2.1, "root_mean_square_fermi_speed_1e6_m_per_s": 0.34, "coupling_weighted_logarithmic_mean_phonon_energy_meV": 10, "coupling_weighted_root_mean_square_phonon_energy_meV": 14, "lambda_times_mean_square_phonon_energy_meV2": 73, "phonon_energy_below_which_half_of_lambda_lies_meV": 10, "highest_phonon_energy_meV": 34}, "measured": ["The measured superconducting critical temperature is about 0.5 K (quoted by Hu et al., arXiv:2110.15746, 2021).", "Another published value of the superconducting critical temperature is 0.74 K (quoted by Chen et al., arXiv:1706.08661, 2017).", "Measured: Sommerfeld coefficient 1 mJ/(K²·mol of atoms).", "Measured: superconducting temperature 0.6 K."], "structure": {"cell": {"a": 14.75, "b": 3.677, "c": 9.444, "beta": 110.59}, "sites": [["Nb", "2a", 0, 0, 0], ["Nb", "4i", 0.362, 0, 0.7106], ["Te", "4i", 0.004, 0, 0.3067], ["Te", "4i", 0.2956, 0, 0.381], ["Te", "4i", 0.3516, 0, 0.9874]], "relaxed_in": "r²SCAN+rVV10", "starting_structure": "a measured one from the Crystallography Open Database"}, "ground_state": {"method": "r²SCAN+rVV10", "program": "dft", "energy_above_hull_meV_per_atom": 0, "magnetic_order": "none"}, "notes_on_the_results": {"notes": ["The values aren't for the structure given, but for the one to which it relaxes again in PBEsol without dispersion forces or spin–orbit coupling, where its volume is 4.8% smaller.", "With an eighth of the points on the mesh for the Fermi surface, λ comes out within 1%. The full mesh's density of states is within 3% of the converged one. The phonons' own mesh wasn't refined. At q = (0.5, 0.5, 0), q = (0.5, 0.5, −0.5), q = (1, 0, 0) and q = (1, 0, −0.5) in the reciprocal axes of the cell that is given, where a distortion would double the primitive cell, the phonons are merely interpolated, so an instability there could be missed."]}, "run_times": {"this_property": ["PBEsol single point (9 atoms, 36 k-points): 7 s on 4 vCPUs (Intel Xeon).", "PBEsol relaxation, 2 runs (9 atoms): 11 s (180 k-points, 8 steps) and 13 s (432 k-points, 6 steps) on 16 vCPUs (AMD EPYC).", "PBEsol+SOC DFPT electron–phonon coupling with its ground state, Boltzmann resistivity and Eliashberg equations (9 atoms, 270 k-points, 10-point q-mesh, 5,120-point fine k- and q-mesh): 3.4 h on 60 vCPUs (Intel Xeon).", "Together these used 203 vCPU-hours."]}}